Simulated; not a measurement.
{"material": "amorphous Sb₅₄Te₄₆", "nominal_atomic_percent": {"Sb": 54.0, "Te": 46.0}, "how_its_cells_were_made": "A learned potential (a NEP) cooled 6 melts of about 100 atoms (starting temperature 1200 K) at 2.1 K/ps, under 0.3 GPa, and another, PET-MAD, annealed them. VASP, in r²SCAN+rVV10 without spin, then relaxed each glass's atoms and volume at 0 K. The melts were cooled under a load, which was chosen to bring six trial glasses near their measured densities. So fast a quench leaves more disorder than a real glass has, and the composition may really crystallise or unmix.", "cell": "Number 2 of 6. One cell's values scatter about the glass's.", "atoms_in_the_cell": {"Sb": 54, "Te": 46}, "structure": {"method": "A learned potential's quench, last relaxed in r²SCAN+rVV10 by our DFT code.", "cubic_cell_side_angstrom": 15.084, "positions_angstrom": {"Sb": [[12.43, 4.85, 9.81], [7.52, 2.12, 11.61], [12.35, 1.91, 7.38], [8.43, 4.24, 13.4], [14.15, 5.74, 11.94], [11.82, 2.06, 10.27], [0.85, 14.02, 2.74], [1.42, 11.89, 5.26], [3.91, 0.4, 0.06], [12.13, 14.34, 14.46], [0.81, 6.74, 7.78], [14.67, 8.09, 10.07], [7.71, 13.29, 10.1], [3.34, 2.51, 7.59], [4.17, 8.57, 3.16], [5.72, 3.94, 10.3], [8.91, 7.44, 4.94], [9.52, 2.32, 1.75], [12.32, 7.02, 13.7], [11.44, 10.07, 11.86], [11.69, 12.67, 10.47], [4.07, 3.55, 3.3], [1.6, 4.31, 15.08], [6.15, 1.07, 5.04], [0.59, 12.19, 10.38], [2.15, 8.79, 11.21], [13.06, 9.04, 4.4], [15.02, 3.89, 4.12], [10.42, 14.44, 4.34], [9.39, 5.7, 7.23], [6.96, 5.7, 1.45], [0.02, 1.74, 6.21], [6.38, 11.67, 0.34], [4.95, 7.13, 5.63], [4.36, 10.21, 13.94], [8.61, 8.02, 14.21], [2.32, 1.42, 11.37], [2.98, 13.39, 7.29], [9.21, 10.8, 13.59], [14.73, 11.47, 2.28], [11.2, 4.06, 5.63], [13.82, 15.0, 4.4], [12.48, 4.49, 0.26], [7.18, 6.48, 10.23], [9.42, 9.27, 9.92], [14.73, 8.22, 14.91], [14.5, 0.61, 0.54], [4.21, 12.5, 12.13], [1.85, 4.36, 10.9], [14.05, 12.83, 6.49], [10.51, 10.96, 1.21], [11.29, 7.68, 8.24], [8.05, 12.68, 4.48], [4.17, 12.54, 2.07]], "Te": [[4.01, 5.75, 1.51], [6.81, 2.73, 0.91], [9.72, 5.94, 11.38], [1.49, 8.18, 4.07], [6.53, 10.97, 11.18], [6.81, 5.28, 4.32], [9.71, 14.05, 11.98], [4.35, 0.52, 9.65], [13.91, 10.61, 8.68], [6.66, 14.49, 2.76], [10.73, 2.63, 13.79], [6.79, 13.94, 6.68], [12.99, 11.64, 14.98], [0.41, 10.48, 12.74], [2.53, 4.71, 5.41], [3.27, 6.19, 9.17], [2.41, 10.48, 0.91], [13.75, 14.07, 11.86], [3.11, 0.67, 5.41], [0.6, 14.54, 8.44], [7.28, 8.82, 1.51], [13.43, 5.86, 5.64], [6.07, 14.12, 13.68], [11.98, 8.28, 1.98], [4.83, 11.11, 4.39], [9.03, 1.89, 4.65], [4.03, 2.62, 13.3], [9.18, 2.38, 9.37], [14.52, 3.03, 13.54], [14.96, 5.94, 1.71], [12.88, 2.12, 2.44], [1.87, 2.2, 2.08], [12.41, 11.84, 4.03], [15.02, 3.94, 8.8], [3.11, 11.0, 9.22], [11.01, 14.55, 7.28], [1.88, 6.97, 13.54], [6.16, 7.24, 12.81], [10.08, 5.1, 2.17], [6.04, 3.43, 7.49], [1.81, 14.12, 13.95], [7.03, 8.88, 6.48], [9.27, 11.68, 8.33], [2.15, 9.25, 6.6], [9.87, 13.94, 1.27], [10.78, 9.49, 6.08]]}}, "density": {"method": "The volume that VASP's r²SCAN+rVV10 gave after the learned potential's quench.", "known_error": "It was about 4% under the measured density in 32 chalcogenide glasses and films.", "g_per_cm3": 6.02}, "thermal_conductivity": {"method": "Calculated by the harmonic theory of Allen and Feldman, in r²SCAN+rVV10 without spin, by our plane-wave PAW DFT code. That relaxed the cell's atoms again at its volume, to 0.003 eV/Å, and found its force constants by perturbation theory, at 300 eV and Γ. They were interpolated to 4×4×4 wavevectors. The long-ranged forces of the Born charges are left out in this cell, and the levels there are smeared by 0.05 eV. A mode's diffusivity sums its couplings to the others by the heat flux, and we gave that sum's delta function a Gaussian's standard deviation of 0.27 meV, which is four spacings of the lower half of the modes. The modes have Bose–Einstein statistics, and the structure is frozen at every temperature. Anharmonicity, the long free paths of sound waves, any electrons' heat and a film's interfaces are left out.", "known_error": "It usually reads low, and it failed its check on changes. For about 35 chalcogenide glasses and films at room temperature, it gave a median of about 0.75 of the measured value, and 0.6 to 1.15 for eight in ten. Most bulk selenides read about 0.7, as did Ge₂Sb₂Te₅, the best-measured film, while one laboratory's films and two Te-rich glasses mostly read high. It followed the changes among bulk Ge–Ga–Se glasses, but among like tellurides it did worse than assuming none. Other temperatures are unchecked, and many such glasses soften or crystallise below 600 K.", "cautions": ["Some of these results are doubtful; see the notes after them."], "at_300_k_w_per_m_k": 0.207, "along_x_y_and_z_at_300_k_w_per_m_k": [0.175, 0.229, 0.216], "by_temperature_w_per_m_k": {"100 K": 0.193, "150 K": 0.201, "200 K": 0.204, "250 K": 0.206, "300 K": 0.207, "400 K": 0.208, "500 K": 0.208, "600 K": 0.208}, "notes_on_the_results": {"cautions": ["In this cell, some interpolated modes away from Γ are imaginary, and are left out.", "Its response to a field was very uneven, or off by over 10% by the program's estimate, so it was run again without the field."]}}, "notes_on_the_results": {"remarks": ["6 of the 6 melts showed Bragg peaks at first, and ended amorphous only when cooled again, faster."]}, "run_times": ["r²SCAN+rVV10 relaxation, perturbation theory with a field and Allen–Feldman sums in our DFT code (100 atoms): 3,075 s on 16 vCPUs (AMD EPYC).", "r²SCAN+rVV10 relaxation, perturbation theory and Allen–Feldman sums in our DFT code (100 atoms): 2,887 s on 16 vCPUs (AMD EPYC)."]}